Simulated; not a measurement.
{"formula": "BaMnO3", "space_group": "P6_3/mmc", "property": "the electronic and static permittivities, Born charges and optical vibrations at Γ", "method": {"name": "the dielectric response, starting from the crystal as relaxed in r²SCANh", "program": "our DFT code", "run_in": "r²SCAN, with HSE06's ε∞", "as_run": ["A magnet's response isn't set up here in r²SCANh, so the crystal was relaxed again in r²SCAN. Its cell is then 0.2% larger, and its gap on the k-mesh is 2.70 eV."], "in_general": "Perturbation theory gives the electronic permittivity and, except in most magnets, the Born charges. Where it can't take the ground state's functional, another stands in. Harmonic vibrations give the ions' part. Against measurements, r²SCAN's electronic permittivity was typically 5% off (HSE06's 2%), at worst 31% high or 66% low, and the top frequency 3%. Across 120 crystals, r²SCAN's static permittivity was typically 4% off below 20, and 21% above. Our DFT code gives the electrons' response and force constants. A repeat uses VASP. Our own scripts take slopes where runs give only forces or Berry phases, impose symmetry and sum rules, find the modes, and apply Gonze and Lee's formulas."}, "notes": ["A magnet's response isn't set up here in r²SCANh, so the crystal was relaxed again in r²SCAN. Its cell is then 0.2% larger, and its gap on the k-mesh is 2.70 eV."], "caution": "Some of these results are doubtful; see the notes after them.", "structure": {"cell": {"a": 5.705, "c": 4.809}, "sites": [["Ba", "2c", "1/3", "2/3", 0.25], ["Mn", "2a", 0, 0, 0], ["O", "6h", 0.8523, 0.7046, 0.25]], "relaxed_in": "r²SCANh", "starting_structure": "a calculated one from the Materials Project"}, "values": {"electronic_permittivity": "4.54 (in HSE06, on the structure from r²SCAN)", "static_permittivity": null, "refractive_index": "2.13 (in HSE06, on the structure from r²SCAN)", "birefringence": "0.481 (in HSE06, on the structure from r²SCAN)", "lowest_optical_vibration_at_Γ_in_cm⁻¹": "32 (in r²SCAN)", "highest_vibration_at_Γ_without_the_longitudinal_shift_in_cm⁻¹": "676 (in r²SCAN)", "highest_vibration_at_Γ_with_the_longitudinal_shift_in_cm⁻¹": 695}, "notes_on_the_results": {"notes": ["Our DFT code calculated the vibrations at Γ and the Born charges in r²SCAN, from the forces and the Berry phases with atoms moved, for the relaxed crystal, in its magnetic order and averaged over that order's domains. Perturbation theory here doesn't take that functional with spin, so the electronic permittivity is HSE06's, on the same structure. The field's k-mesh was a little too coarse. So the response is corrected by half of the change that PBEsol+U shows from that mesh to a converged one, since HSE06's electronic permittivity changed by about that share in our tests. Uncorrected, its mean is 4.52. In our tests HSE06's electronic permittivity was 5% below the measured one in MnO, and 7 to 25% below PBEsol+U's in four oxides.", "Electronic permittivity ε∞, with the ions held: 3.83 in the plane of a and b and 5.94 along c, with a mean of 4.54. Well below the gap and above the vibrations, the mean gives a refractive index of 2.130, and the birefringence is 0.481, with the higher index for a field along c.", "Born charges in e, as means over directions: Ba +3.00 (principal values +2.63, +3.18 and +3.18), Mn +3.44 (principal values +1.99, +1.99 and +6.35), O −2.15 (principal values −2.99, −2.19 and −1.26).", "The static permittivity is too unsure to count as a result. It rests on a polar vibration so soft, at 32 cm⁻¹, that a small error in the forces would change it by more than a fifth. As calculated, the static permittivity would be 12.6 in the plane of a and b and 115 along c, with a mean of 46.9. The polar vibrations' mean frequency, weighted by what each adds and taken over inverse squares, is only roughly 36 cm⁻¹.", "Optical vibrations at Γ, without the longitudinal shift, run from 32 to 676 cm⁻¹, and number 27. The lowest one's kinetic energy is 43% Ba, 29% Mn and 28% O, and the highest one's 100% O. With the field that a long polar wave brings, the highest frequency in any direction is 695 cm⁻¹, and that vibration's kinetic energy is 67% O and 32% Mn.", "For comparison, the crystal was relaxed again and calculated wholly in PBEsol, with a U of 3.9 eV on Mn. Its volume there is 1.2% smaller. That gives a mean electronic permittivity of 5.20 and no firm static one, with the lowest vibration at 30i cm⁻¹."], "on_the_method": {"caveats": ["The static permittivity is too unsure to count as a result. It rests on a polar vibration so soft, at 32 cm⁻¹, that a small error in the forces would change it by more than a fifth.", "Our DFT code calculated the vibrations at Γ and the Born charges in r²SCAN, from the forces and the Berry phases with atoms moved, for the relaxed crystal, in its magnetic order and averaged over that order's domains. Perturbation theory here doesn't take that functional with spin, so the electronic permittivity is HSE06's, on the same structure. The field's k-mesh was a little too coarse. So the response is corrected by half of the change that PBEsol+U shows from that mesh to a converged one, since HSE06's electronic permittivity changed by about that share in our tests. Uncorrected, its mean is 4.52. In our tests HSE06's electronic permittivity was 5% below the measured one in MnO, and 7 to 25% below PBEsol+U's in four oxides."]}}, "run_times": {"this_calculation": ["Our DFT code, r²SCAN single point (20 atoms, 36 k-points, spin-polarised): 7 s on 4 vCPUs (AMD EPYC).", "Our DFT code, r²SCAN single point (20 atoms, 144 k-points, spin-polarised): 10 s on 16 vCPUs (AMD EPYC).", "Our DFT code, r²SCAN relaxation (20 atoms, 36 k-points, spin-polarised, 5 steps): 17 s on 16 vCPUs (AMD EPYC).", "Our DFT code, r²SCAN single point with band energies, 2 runs (20 atoms, 144 k-points, spin-polarised): 10 s (bands at 8 k-points) and 27 s (bands at 72 k-points) on 16 vCPUs (AMD EPYC).", "Our DFT code, r²SCAN finite-difference Γ-point phonons with their ground state (20 atoms, 60 k-points, spin-polarised): 6.3 min on 16 vCPUs (AMD EPYC).", "Our DFT code, r²SCAN single point with Berry-phase polarisation, 13 runs (20 atoms, 90 k-points, spin-polarised): 44 s to 2.4 min each on 16 vCPUs, summing to 19 min.", "Our DFT code, HSE06 single point (20 atoms, 18 k-points, spin-polarised): 30 s on 16 vCPUs (Intel Xeon).", "Our DFT code, HSE06 DFPT permittivity and Born charges with their ground state (20 atoms, 18 k-points, spin-polarised): 8.6 min on 32 vCPUs (AMD EPYC).", "Our DFT code, PBEsol+U single point, 3 runs (20 atoms, spin-polarised): from 7 s (36 k-points) to 29 s (144 k-points) on 4 vCPUs, summing to 51 s.", "Our DFT code, PBEsol+U single point with band energies, 4 runs (20 atoms, 144 k-points, spin-polarised): from 6 s (bands at 4 k-points) to 23 s (bands at 72 k-points) on 16 vCPUs, summing to 56 s.", "Our DFT code, PBEsol+U DFPT permittivity and Born charges with their ground state, 2 runs (20 atoms, spin-polarised): 95 s (18 k-points) and 5.2 min (60 k-points, 240-point k-mesh for the field's response in a reduced basis) on 16 vCPUs (Intel Xeon).", "Our DFT code, PBEsol+U relaxation (20 atoms, 36 k-points, spin-polarised, 6 steps): 5 s on 16 vCPUs (AMD EPYC).", "Our DFT code, PBEsol+U DFPT Γ-point phonons, permittivity and Born charges with their ground state (20 atoms, 72 k-points, 192-point k-mesh for the field's response in a reduced basis, spin-polarised): 16 min on 16 vCPUs (AMD EPYC).", "Together these used 18 vCPU-hours."]}}